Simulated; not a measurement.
{"formula": "Mg5AgAu2", "space_group": "Pbam", "property": "plasma frequency and Fermi velocity", "method": {"name": "r²SCAN", "program": "The DFT code and BoltzTraP2 26.3.1", "known_error": "In our tests on 28 metals, its plasma frequencies missed the measured ones by 13% in the median and were mostly too high, most of all in the magnets Fe and FeSn, at 1.7 and 2.6 times the measured."}, "notes": ["BoltzTraP2 interpolated the bands from 2184 irreducible k-points. The sums over the Fermi surface are at 300 K, without spin–orbit coupling. The plasma frequency is Drude's, unscreened. All electrons are taken to have one mean free path λ, which isn't calculated. Correlations that make electrons heavier are left out."], "values": {"plasma_frequency_eV": 6.55, "rms_fermi_velocity_1e5_m_per_s": 10.3, "resistivity_times_mean_free_path_1e-16_ohm_m2": 12.3, "lowest_plasma_frequency_eV": 6.12, "highest_plasma_frequency_eV": 6.98, "resistivity_times_mean_free_path_along_best_axis_1e-16_ohm_m2": 11.1, "resistivity_times_mean_free_path_along_worst_axis_1e-16_ohm_m2": 13.4}, "structure": {"cell": {"a": 5.832, "b": 11.327, "c": 4.468}, "sites": [["Mg", "2a", 0, 0, 0], ["Mg", "4g", 0.1072, 0.2634, 0], ["Mg", "4h", 0.1788, 0.6129, 0.5], ["Ag", "2c", 0, 0.5, 0], ["Au", "4h", 0.1607, 0.8648, 0.5]], "relaxed_in": "r²SCAN", "starting_structure": "a calculated one from the Alexandria database"}, "ground_state": {"method": "r²SCAN", "program": "dft", "energy_above_hull_meV_per_atom": 45, "magnetic_order": "none"}, "notes_on_the_results": {"notes": ["The plasma frequency is 6.98 eV along c, 6.52 along b and 6.12 along a, with a root mean square of 6.55. On their own k-mesh, these sums have 0.29 states per eV and atom at the Fermi level.", "The resistivity times λ is 11.1 × 10⁻¹⁶ Ω m² along c, 12.7 along b and 13.4 along a, with a harmonic mean of 12.3."]}, "run_times": {"this_property": ["r²SCAN single point with band energies, 11 runs (16 atoms, 168 k-points): from 9 s (bands at 56 k-points) to 45 s (bands at 320 k-points) on 16 vCPUs (AMD EPYC), summing to 5.5 min.", "BoltzTraP2, band interpolation and Boltzmann transport, 5 runs (16 atoms): from 10 s (8 bands, 56 irreducible k-points) to 42 s (9 bands, 2,184 irreducible k-points) on 4 vCPUs (AMD EPYC), summing to 91 s.", "Together these used 93 vCPU-minutes."]}}